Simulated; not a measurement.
{"formula": "VP2O7", "space_group": "P-1", "property": "orbital make-up of the electronic states", "method": {"name": "r²SCAN+U (U = 1 eV on V), with Löwdin's projections of the states", "program": "our DFT code", "known_error": "In our tests on eleven compounds of Cr to Ni, VASP's U, which acts on other orbitals than our DFT code's, gave the d states 1 to 9 points more of the valence edge, in one made the lowest empty state another band's, and moved the d states' centre up by up to 0.4 eV and the anion's p down by up to 0.6 in the five where those were compared, while another choice of orbitals often changes a share by 10 to 60% of itself."}, "notes": ["Our DFT code projects the states on free atoms' orbitals, made orthogonal by Löwdin's method, and our own script averages over energy, so counts and shares are approximate.", "A shell's centre is the mean energy of the middle 80% of its filled states, over all its element's atoms, and its marks are the means around their 10% and 90% points. Its count includes its share of the bonds, so a formally empty shell has one too.", "What a shell has below the lowest energy that is counted, as in the 2s bands of N, O and F, is left out, so its count can be short.", "Energies are from the valence-band top, and states are counted down to −12 eV. A shell may have gaps between its marks, so its centre is a mean and needn't be a level. Weight in a distant band can pull a mark far out, and the centre too.", "The U lowers the filled states of the shell that it acts on and raises the empty ones, so these figures depend on its size.", "The shares of the highest filled and the lowest empty state are means over any states that are degenerate with them. Those within 0.3 eV can differ, since a flatter band nearby can outweigh that state.", "The rest of the states lies in shells that aren't named, such as most elements' outer s, or in no orbital, as between the atoms. Most metals' empty p shells aren't projected on, so their neighbours' counts and shares take in part of that weight.", "The remaining notes are on the crystal's structure and ground state.", "r²SCAN+U can choose the wrong magnetic order, or give one to a crystal that really has none.", "A U can give moments to a compound with one d electron that really has none, as it does the metal SrVO₃, and VO₂, whose ions really pair."], "caution": "The crystal's structure or ground state is in some doubt; see the notes after the results.", "values": {"filled_shells": {"V 3d": {"electrons_per_atom": 2.9, "centre_eV": -3.73, "lower_mark_eV": -7.7, "upper_mark_eV": -0.1}, "P 3p": {"electrons_per_atom": 1.1, "centre_eV": -6.37, "lower_mark_eV": -9.8, "upper_mark_eV": -3.0}, "O 2p": {"electrons_per_atom": 5.0, "centre_eV": -3.96, "lower_mark_eV": -7.8, "upper_mark_eV": -1.5}}, "shares_within_0.3_eV_of_the_valence_band_top_percent": {"V 3d": 61, "O 2p": 35, "P 3p": 1, "the rest": 3}, "shares_within_0.3_eV_of_the_conduction_band_bottom_percent": {"V 3d": 77, "O 2p": 19, "P 3p": 2, "the rest": 3}, "shares_of_the_highest_filled_state_percent": {"V 3d": 57, "O 2p": 40, "P 3p": 1, "the rest": 3}, "shares_of_the_lowest_empty_state_percent": {"V 3d": 79, "O 2p": 15, "P 3p": 3, "the rest": 3}}, "structure": {"cell": {"a": 5.112, "b": 6.616, "c": 7.929, "alpha": 69.7, "beta": 87.49, "gamma": 88.11}, "sites": [["V", "2i", 0.2372, 0.2013, 0.2295], ["P", "2i", 0.2411, 0.1068, 0.6708], ["P", "2i", 0.2849, 0.4678, 0.8022], ["O", "2i", 0.0371, 0.9485, 0.2567], ["O", "2i", 0.0881, 0.6498, 0.7408], ["O", "2i", 0.2031, 0.2966, 0.9829], ["O", "2i", 0.2735, 0.1185, 0.4754], ["O", "2i", 0.2843, 0.3484, 0.6587], ["O", "2i", 0.4378, 0.461, 0.1981], ["O", "2i", 0.447, 0.9631, 0.7866]], "relaxed_in": "r²SCAN+U (U = 1 eV on V)", "starting_structure": "a calculated one from the Alexandria database"}, "ground_state": {"method": "r²SCAN+U", "program": "our DFT code", "energy_above_hull_meV_per_atom": 0, "magnetic_order": "antiferromagnetic", "kind_of_order_is_decided_in_this_method": false}, "notes_on_the_results": {"notes": ["The remaining notes are on the crystal's structure and ground state.", "The magnetic order is undecided, since the lowest states are too close to rank with confidence.", "The gap depends on the order: in r²SCAN+U and on the same k-points, another state, with a net moment of 1.0 μB per formula unit, has a gap that is 0.29 eV narrower.", "The electrons with a U may settle in several states, and this is the lowest that a search found in this cell."]}, "run_times": {"this_property": ["Our DFT code, r²SCAN+U single point with density of states (40 atoms, 48 k-points, 432-point k-mesh for the density of states, spin-polarised): 5.8 min on 16 vCPUs (AMD EPYC)."]}}